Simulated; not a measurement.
{"formula": "ThPa2O7", "space_group": "R-3m", "property": "refractive index and optical absorption", "method": {"name": "r²SCAN by independent particles, moved to HSE06's gap, without excitons, local fields, phonons or spin–orbit coupling", "program": "dft", "known_error": "In our tests on 54 crystals with direct gaps over 1.2 eV, it missed the refractive index measured below the gap by 3% on average, while Abbe numbers were about a quarter too high, and absorption near the edge was often only half the measured."}, "notes": ["If p, d or f levels of Pa form a band edge, spin–orbit coupling mixes them, which can brighten a weak or forbidden transition, though not one that parity forbids. r²SCAN misplaces the f levels of Pa, so the transitions from or to them are unreliable.", "The onsets share the error of HSE06's gap. In our three tests on gaps that end in an empty f level, HSE06 without spin–orbit coupling lay 0 to 1.1 eV above the measured optical gap.", "Coordinates of k are in the reciprocal axes of the conventional cell.", "The remaining notes are on the crystal's structure and ground state.", "Few compounds of Pa have been made, so a missing competing phase is likelier than usual.", "Where empty 5f levels set the gap, that in r²SCAN can be far narrower than a hybrid functional's, and we haven't tested it against measurement.", "With spin–orbit coupling a gap in r²SCAN is usually too narrow, so it needn't be nearer the real one than the gap without."], "caution": "Some of these results are doubtful; see the notes after them.", "structure": {"cell": {"a": 3.891, "c": 31.831}, "sites": [["Th", "3a", 0, 0, 0], ["Pa", "6c", 0, 0, 0.4345], ["O", "3b", 0, 0, 0.5], ["O", "6c", 0, 0, 0.0754], ["O", "6c", 0, 0, 0.2207], ["O", "6c", 0, 0, 0.3599]], "relaxed_in": "r²SCAN", "starting_structure": "a calculated one from the Alexandria database"}, "values": {"refractive_index_at_long_wavelengths": 2.19, "electronic_permittivity": 4.81, "refractive_index_at_589_nm": 2.25, "birefringence_at_long_wavelengths": 0.003, "birefringence_at_589_nm": 0.001, "abbe_number": 27, "onset_of_direct_absorption_at_1_per_μm_eV": 4.69, "onset_above_band_gap_eV": 0.08, "onset_of_direct_absorption_at_10_per_μm_eV": 4.72, "direct_absorption_at_589_nm_per_μm": 0, "efficiency_of_an_ideal_solar_cell_0.5_μm_thick_by_direct_absorption_percent": 0.0}, "ground_state": {"method": "r²SCAN", "program": "dft", "energy_above_hull_meV_per_atom": 8, "magnetic_order": "none"}, "notes_on_the_results": {"notes": ["Every transition is moved up by 1.25 eV, which makes the least direct gap 4.69 eV, as in HSE06. The band gap in HSE06 is 4.61 eV, and without phonons nothing is absorbed between the two.", "The transition across r²SCAN's least direct gap, at the zone-boundary point k = (0, 0.5, 1), is weak: its Kane energy 2|p|²/m is 0.31 eV, as a mean over polarisations (0.18 across c and 0.56 along c). No transition at that point up to 3.0 eV higher has a mean Kane energy of 1 eV. But absorption is strong just above that gap, so the transition across the least direct gap doesn't describe the edge.", "Up to 12 eV, the mean ε₂, smoothed by 0.1 eV, has peaks of 3.3 at 4.9 eV, 6.3 at 5.7 eV, 4.9 at 9.0 eV and 4.9 at 9.9 eV.", "Spin–orbit coupling, which is left out, narrows the least direct gap by 0.14 eV, and may move the onsets by as much."]}, "run_times": {"this_property": ["HSE06 single point with band energies (10 atoms, 49 k-points, bands at 4 k-points): 24 s on 16 vCPUs (AMD EPYC).", "r²SCAN single point with independent-particle optics (10 atoms, 128 k-points, 107 bands, k·p interpolation between the k-points): 33 s on 4 vCPUs (AMD EPYC).", "r²SCAN single point with independent-particle optics (10 atoms, 128 k-points, 1 k-point for the optics, 53 empty bands): 11 s on 4 vCPUs (AMD EPYC).", "Together these used 9.3 vCPU-minutes."]}}